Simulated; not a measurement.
{"formula": "VWPd6", "space_group": "P-6m2", "property": "relaxed structure and formation energy", "method": {"name": "r²SCAN", "program": "dft", "known_error": "On magnetic metals in our tests, it missed measured formation enthalpies by 0.08 eV per atom and volumes by 2% on average. Its competing phases and elements may have used any of our builds. Put on one zero, their energies agreed within 0.13 meV per atom in nine of ten, but about one magnetic run in fifty ended in another state."}, "notes": ["A learned potential took the relaxation's first steps, and DFT finished it. No distortion of lower symmetry was looked for, except any that an order of spins or orbitals brings, so the crystal may be unstable against one.", "The values with spin–orbit coupling rest on a further run, with no atom moved and the spins started along c. All the others leave it out.", "The hull is built from a list of measured and predicted phases of these elements, in the same method. Most of those were relaxed by a learned potential and then loosely by DFT, which in a few left the potential's cell as it was.", "In our tests the cohesive energies of 22 transition metals missed by 0.4 eV per atom on average, and a compound carries its elements' errors in proportion.", "The states at the Fermi level are averaged over about 0.1 eV.", "A label such as Pd1 counts that element's sites, in the structure's order.", "The formation energy is relative to bcc V, bcc W and fcc Pd (ferromagnetic in r²SCAN, unlike the real metal; the moments lower that metal by about 10 meV per Pd atom).", "Our list of phases has no other structure of this formula, so none was compared.", "r²SCAN can give a metal moments that are too large, or that the real one lacks, and can choose the wrong order."], "caution": "Some of these results are doubtful; see the notes after them.", "structure": {"cell": {"a": 5.473, "c": 4.539}, "sites": [["V", "1a", 0, 0, 0], ["W", "1d", "1/3", "2/3", 0.5], ["Pd", "3j", 0.4968, 0.5032, 0], ["Pd", "3k", 0.8356, 0.1644, 0.5]], "relaxed_in": "r²SCAN", "before_relaxation": {"source": "a calculated one from the Open Quantum Materials Database", "space_group": "P-6m2", "cell": {"a": 5.474, "c": 4.514}, "sites": [["V", "1a", 0, 0, 0], ["W", "1d", "1/3", "2/3", 0.5], ["Pd", "3j", 0.4969, 0.5031, 0], ["Pd", "3k", 0.8374, 0.1626, 0.5]]}}, "values": {"formation_energy_eV_per_atom": -0.135, "energy_above_hull_meV_per_atom": 49, "cohesive_energy_eV_per_atom": 4.79, "band_gap_eV": 0.0, "states_at_fermi_level_per_eV_per_atom": 0.51, "unenhanced_sommerfeld_coefficient_mJ_per_K2_per_mol_of_atoms": 1.2, "density_g_per_cm3": 12.32, "volume_Å3_per_atom": 14.72, "magnetic_order": "ferromagnetic", "kind_of_order_is_decided_in_this_method": false, "net_moment_μB_per_formula_unit": 1.43, "formation_energy_with_spin_orbit_eV_per_atom": -0.131, "band_gap_with_spin_orbit_eV": 0.0, "states_at_fermi_level_with_spin_orbit_per_eV_per_atom": 0.52, "dimensions_of_bonding": 3, "is_polar": false, "nearest_neighbours_Å": {"Pd–Pd": 2.68, "V–Pd": 2.74, "W–Pd": 2.74}, "neighbours": {"V": "12 Pd (6 at 2.74 and 6 at 2.75 Å) [anticuboctahedron]", "W": "12 Pd (6 at 2.74 and 6 at 2.75 Å) [anticuboctahedron]", "Pd1": "8 Pd (2 at 2.68, 4 at 2.78 and 2 at 2.79 Å), 2 V at 2.74 Å and 2 W at 2.75 Å [anticuboctahedron]", "Pd2": "8 Pd (2 at 2.70, 2 at 2.77 and 4 at 2.78 Å), 2 W at 2.74 Å and 2 V at 2.75 Å [anticuboctahedron]"}, "shortest_distances_of_other_pairs_Å": {"V–W": 3.89}, "lowest_mixture_of_other_formulas": [{"formula": "VPd3", "space_group": "I4/mmm", "share_of_atoms": 0.5, "formation_energy_eV_per_atom": -0.278, "structure_is_from": "the Materials Project"}, {"formula": "WPd8", "space_group": "I4/mmm", "share_of_atoms": 0.422, "formation_energy_eV_per_atom": -0.107, "structure_is_from": "Alexandria"}, {"formula": "W", "share_of_atoms": 0.078}], "energy_above_that_mixture_meV_per_atom": 49}, "notes_on_the_results": {"notes": ["The magnetic order is undecided, since the lowest states are too close to rank with confidence."]}, "run_times": {"relaxation_and_ground_state": ["The learned potential PET-OMat, first guess at the structure, which DFT may not use (8 atoms): 13 s on 4 vCPUs (AMD EPYC).", "r²SCAN single point, 6 runs: from 9 s (8 atoms, 5×5×5 k-mesh, spin-polarised) to 33 s (8 atoms, 891 k-points, spin-polarised) on 4 vCPUs (AMD EPYC), summing to 1.9 min.", "r²SCAN single point, 6 runs (spin-polarised): from 18 s (8 atoms, 12×12×12 k-mesh) to 8.8 min (32 atoms, 432 k-points) on 16 vCPUs, summing to 12 min.", "r²SCAN relaxation, 5 runs (spin-polarised, 4 steps): from 9 s (8 atoms, 392 k-points) to 3.4 min (32 atoms, 105 k-points) on 16 vCPUs, summing to 5.0 min.", "r²SCAN single point with band energies (8 atoms, 12×12×12 k-mesh, bands at 166 k-points, spin-polarised): 28 s on 16 vCPUs (AMD EPYC).", "r²SCAN single point with density of states (8 atoms, 189 k-points, 1,512-point k-mesh for the density of states, spin-polarised): 39 s on 4 vCPUs (Intel Xeon).", "r²SCAN+SOC single point with density of states (8 atoms, 189 k-points, 1,512-point k-mesh for the density of states): 35 s on 16 vCPUs (AMD EPYC).", "Together these used 4.9 vCPU-hours."]}}